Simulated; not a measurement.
{"formula": "Eu2Cu(SO4)2(OH)4", "space_group": "P2_1/c", "property": "Bader charges", "method": {"name": "r²SCAN+U (U = 3 eV on Cu), with Bader's analysis of the density", "program": "our DFT code", "known_error": "In our tests on over 100 crystals, our DFT code's and VASP's mean charges of an element differed by 0.01 e in the median, and by about 0.3 e at most, in perchlorates, where our DFT code's match a calculation with all the electrons."}, "notes": ["Sites are numbered by element in the order of the structure's list, and are given only where an element's atoms differ by 0.05 e or more.", "A Bader charge is not an oxidation state: in a salt it's usually smaller, and in an alloy it also counts how the atoms share the space.", "Our own script averages the atoms' charges, and gives any maximum of the density on a bond between two like atoms of a non-metal or metalloid to those atoms.", "The remaining notes are on the crystal's structure and ground state.", "r²SCAN puts Eu's filled 4f levels too high, which narrows the gap of a compound of divalent Eu or closes it, and its volume can be 5% too small. It also binds trivalent Eu too weakly, by about 0.6 eV for each Eu atom beyond its usual error, in our test against measurement.", "Beside the open 4f shell of trivalent Ce, Eu or Yb, the gap in r²SCAN+U usually opens at the 4f levels, and was 4 to 8 times too narrow in our tests on five oxides.", "r²SCAN+U can choose the wrong magnetic order, or give one to a crystal that really has none."], "caution": "The crystal's structure or ground state is in some doubt; see the notes after the results.", "structure": {"cell": {"a": 6.371, "b": 6.805, "c": 10.823, "beta": 98.44}, "sites": [["Eu", "4e", 0.0745, 0.006, 0.321], ["Cu", "2a", 0, 0, 0], ["H", "4e", 0.2415, 0.7144, 0.6197], ["H", "4e", 0.274, 0.6155, 0.3905], ["S", "4e", 0.3602, 0.1722, 0.6299], ["O", "4e", 0.0989, 0.6817, 0.6329], ["O", "4e", 0.1243, 0.651, 0.3758], ["O", "4e", 0.2029, 0.0518, 0.5436], ["O", "4e", 0.2496, 0.1982, 0.7424], ["O", "4e", 0.4004, 0.1416, 0.0725], ["O", "4e", 0.4478, 0.5555, 0.8348]], "relaxed_in": "r²SCAN+U (U = 3 eV on Cu)", "starting_structure": "a measured one from the Crystallography Open Database"}, "values": {"mean_charges_e": {"Eu": 2.2, "Cu": 1.26, "H": 0.6, "S": 4.08, "O": -1.35}, "charges_of_unlike_sites_e": {"O1": -1.21, "O2": -1.22, "O3": -1.43, "O4": -1.41, "O5": -1.41, "O6": -1.43}, "mean_basin_volumes_Å3": {"Eu": 14.6, "Cu": 10.1, "H": 2.7, "S": 3.5, "O": 14.6}}, "ground_state": {"method": "r²SCAN+U", "program": "our DFT code", "energy_above_hull_meV_per_atom": 0, "magnetic_order": "ferromagnetic", "kind_of_order_is_decided_in_this_method": false}, "notes_on_the_results": {"notes": ["The remaining notes are on the crystal's structure and ground state.", "Its Eu has a moment of about 6 μB, which marks it as trivalent, or nearly so. The real trivalent ion has no moment in its ground state, since its orbital moment, which is left out here, cancels its spin. r²SCAN+U also puts its one empty majority-spin 4f level at or just above the Fermi level, which closes any real gap or makes it far too narrow.", "The magnetic order is undecided, since the lowest states are too close to rank with confidence."]}, "run_times": {"this_property": ["Our DFT code, r²SCAN+U single point with Bader charges (42 atoms, 240 k-points, spin-polarised): 7.4 min on 16 vCPUs (AMD EPYC)."]}}